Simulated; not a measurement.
{"formula": "CrAl3", "space_group": "I4/mmm", "property": "magnetic ground state among collinear orders", "method": {"name": "r²SCAN", "program": "dft", "known_error": "On metals of V to Ni other than oxides and halides in our tests, it told rightly whether a magnet has a net moment or is an antiferromagnet in 82 of 96, made strong magnets' net moments 14% too large on average, and gave moments to 13 of 22 that have no magnetic order. Its competing phases and elements may have used one too. Put on one zero, their energies agreed within 0.13 meV per atom in nine of ten, but about one magnetic run in fifty ended in another state."}, "notes": ["The moments are spins alone, and a site's is that within a sphere whose radius is about 0.4 of its atom's shortest bond.", "A label such as Al1 counts that element's sites, in the structure's order.", "r²SCAN can give a metal moments that are too large, or that the real one lacks, and can choose the wrong order."], "caution": "Some of these results are doubtful; see the notes after them.", "values": {"magnetic_order": "antiferromagnetic", "kind_of_order_is_decided_in_this_method": true, "net_moment_μB_per_formula_unit": 0.0, "site_moments_μB": {"Cr": [2.74, -2.74], "Al1": [0.09, -0.09]}, "list_of_orders": [{"order": "the ground state's order (spins opposed in none of the Cr–Cr pairs at 3.80 Å and all at 4.84 Å)", "energy_meV_per_magnetic_atom": -196}, {"order": "parallel spins", "energy_meV_per_magnetic_atom": 0}, {"order": "spins opposed in half of the Cr–Cr pairs at 3.80 Å and half at 4.84 Å", "energy_meV_per_magnetic_atom": 4.4}, {"order": "spins opposed in all of the Cr–Cr pairs at 3.80 Å and half at 4.84 Å", "energy_meV_per_magnetic_atom": 51}]}, "structure": {"cell": {"a": 3.822, "c": 8.05}, "sites": [["Cr", "2a", 0, 0, 0], ["Al", "2b", 0, 0, 0.5], ["Al", "4d", 0, 0.5, 0.25]], "relaxed_in": "r²SCAN", "starting_structure": "a calculated one from the Materials Project"}, "ground_state": {"method": "r²SCAN", "program": "dft", "energy_above_hull_meV_per_atom": 0}, "notes_on_the_results": {"notes": ["By their coarse meshes of k-points, the list's energies can be several meV off.", "Spins are parallel out to 3.82 Å, and opposed in all of the Cr–Cr pairs at 4.85 Å and in none at 5.41 Å. The spins form alternating (001) layers, 4.0 Å apart.", "This is the lowest state found from five collinear starts. The list's distances and energies, per Cr, are from rougher runs with fewer k-points, on the structure relaxed from parallel spins. With the two compared states relaxed and with the full k-points, this state lies 198 meV per Cr below parallel spins. The list leaves out the state without moments, which lies at +526."]}}